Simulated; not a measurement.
{"formula": "AuSn", "space_group": "Pnma", "property": "pair of antisites", "of": {"defect": "Au and Sn on each other's sites", "charge": 0}, "method": {"name": "r²SCAN supercell, relaxed in a fixed cell", "program": "dft", "known_error": "It wasn't checked against measurement; in our tests larger cells changed it by up to 0.52 eV, and may change it by more where the two atoms aren't neighbours or leave their sites."}, "notes": ["Two nearby atoms of unlike elements, from among Au and Sn, were exchanged in a supercell of 48 atoms that repeats every 10.3 Å, and all atoms were relaxed in the fixed cell.", "The values leave out spin–orbit coupling."], "values": {"energy_to_exchange_two_nearby_atoms_eV": 0.79}, "structure": {"cell": {"a": 8.609, "b": 3.639, "c": 5.614}, "sites": [["Au", "4c", 0.0908, 0.25, 0.1654], ["Sn", "4c", 0.1516, 0.25, 0.6585]], "relaxed_in": "r²SCAN", "starting_structure": "a calculated one from the Alexandria database"}, "ground_state": {"method": "r²SCAN", "program": "dft", "energy_above_hull_meV_per_atom": 32, "magnetic_order": "none"}, "notes_on_the_results": {"notes": ["The cheapest pair is Au–Sn (2.94 Å), whose exchange takes 0.79 eV.", "The mean distance to the atoms that were nearest to each site goes from 2.92 to 3.04 Å with Sn on Au's site (3 Au and 5 Sn, which end at 2.76 to 3.29 Å) and from 2.89 to 2.84 Å with Au on Sn's site (1 Sn and 5 Au). Those atoms are each site's nearest before the swap, and needn't be so afterwards.", "The final run's finer k-points raised the swap's energy by 0.12 eV, which is included. The swap is set against the supercell relaxed without it, which lies 0.04 eV above the undistorted crystal. A learned potential (PET-OMat) gave DFT its first guesses, and found no other low minimum by pushing the atoms around this pair, leaving aside any in which it goes back. Also relaxed: Au–Sn (2.89 Å), 0.01 eV higher; Au–Sn (2.87 Å), 0.02 eV higher; Au–Sn (2.82 Å), 0.06 eV higher.", "The remaining notes are on the crystal's structure and ground state.", "The crystal lies 32 meV per atom above another structure of this formula, a measured one (COD 1510301) in space group P6_3/mmc."]}, "run_times": {"this_property": ["The learned potential PET-OMat, relaxations of a supercell with an antisite pair (48 atoms, 4 defect positions): 51 s on 16 vCPUs (AMD EPYC).", "r²SCAN relaxation in a fixed cell, 5 runs (48 atoms, 16 k-points): from 48 s (5 steps) to 85 s (6 steps) on 16 vCPUs (AMD EPYC), summing to 5.2 min.", "r²SCAN single point, 6 runs: from 12 s (8 atoms, 900 k-points) to 4.9 min (48 atoms, 150 k-points) on 16 vCPUs (AMD EPYC), summing to 19 min.", "r²SCAN single point (8 atoms, 96 k-points): 8 s on 4 vCPUs (AMD EPYC).", "Together these used 6.6 vCPU-hours.", "Its runs, timed or not, include those on the perfect crystal."]}}